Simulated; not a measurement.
{"material": "Pnma MoGe₂(001) on R-3m PdCoO₂(01-12)", "family": "joints between two conductors", "design": {"substrate": "PdCoO2", "film": "MoGe2", "fit": 1}, "method": "One abrupt interface between two stoichiometric slabs in vacuum, at 0 K, with the film strained to the substrate. Indices are on the axes of each space group's standard setting. Each crystal was relaxed beforehand in r²SCAN+rVV10 in VASP. The learned potential PET-MAD ranked its faces and endings, and with D3 chose the arrangement, and but for magnetic metals and some other magnets set the film's thinning and inner displacements and each slab's far face, which DFT holds as they are. r²SCAN+rVV10 in our DFT code (PAW, 480 eV, dipole correction) relaxed up to 6 Å on each side of the interface, and the same atoms of each slab alone, for up to three pairs of endings. The values are those of the pair with the highest work of separation less the cost of its two cuts, which is the potential's less what the bare slabs gain in DFT.", "check_against_measurements": {"summary": "The works were compared with published values for 30 pairs. The 6 pairs of solid elements, whose values rest on estimated surface energies, were 0.27 J/m² off (root mean square), but the 24 of a metal on a carbide, nitride or boride, mostly measured as liquid drops and then raised by 28% (the median by which the solid metals' calculated surface energies exceed their liquids' measured surface tensions), were 1.3 J/m² too high on average, and their differences hardly beat predicting none (1.15 against 1.26 J/m²). The work functions of 41 faces, nearly all of elements, were 0.31 eV off, and 0.11 eV too low on average. Works between other compounds, and the distance, are unchecked. About a fifth of the library was added after this comparison: most of its magnets, ordered alloys and semimetals, every crystal of over 24 atoms, and those with Pr, Nd or a noble gas.", "properties": {"work of separation": {"bar": "missed, with an error in a change of 1.18 J/m², against a bar of 0.45 and 1.44 for predicting no change", "least_change_taken_as_resolved": "1.45 J/m²"}, "contact potential": {"bar": "missed, with an error in a change of 0.41 eV, against a bar of 0.30 and 0.82 for predicting no change", "least_change_taken_as_resolved": "0.45 eV"}}}, "warnings": ["Nothing tests how far the two crystals would react in time, or whether this interface could be grown. Other faces, endings or oxygen contents can give very different values."], "substrate": {"formula": "PdCoO2", "space_group": "R-3m", "lattice_lengths_A": [2.817, 2.817, 17.74], "face": "(01-12)", "cells_in_the_ending": 1, "outer_planes_before_relaxing": "O, PdCo at 0.5 Å, O at 1.1 Å, O at 2.4 Å", "on_the_relaxed_bare_face": "each element's outermost atom lies at a depth of 0.0 Å for O, 0.5 Å for Co and 0.6 Å for Pd", "bare_work_function_eV": 4.97}, "film": {"formula": "MoGe2", "space_group": "Pnma", "lattice_lengths_A": [6.334, 3.451, 8.56], "face": "(001)", "cells_in_the_ending": 1, "outer_planes_before_relaxing": "Ge, Mo at 0.3 Å, Mo at 1.7 Å, Ge at 2.0 Å", "on_the_relaxed_bare_face": "each element's outermost atom lies at a depth of 0.0 Å for Ge and 0.3 Å for Mo", "note": "The lattice lengths are the unstrained crystal's, and the bare levels the strained film's.", "bare_work_function_eV": 4.26}, "fit": "4 cells of MoGe₂(001) on 5 of PdCoO₂(01-12), with [100] along [01-1-1], in 86.4 Å² and 172 atoms; the film is strained by +2.0% and −3.2% in the plane and +0.4% along its normal", "values": {"work_of_separation_J_per_m2": 2.89, "shortest_distance_across_A": 1.98, "contact_potential_eV": -0.71}, "standard_errors": {}, "definitions": {"work_of_separation_J_per_m2": "The energy to part the interface into two relaxed slabs, with the film still strained.", "shortest_distance_across_A": "The shortest distance between an atom of the substrate and one of the film.", "contact_potential_eV": "The film's work function less the substrate's, on the bare faces that join."}, "search": ["the learned potential PET-MAD, with D3's dispersion, relaxed 32 placings of 2 pairs of endings, and has a work of separation of 2.98 J/m² for this one", "PdCoO₂ ends, before relaxing and in one cell of its face, in O, PdCo at 0.5 Å, O at 1.1 Å, O at 2.4 Å", "MoGe₂ ends, before relaxing and in one cell of its face, in Ge, Mo at 0.3 Å, Mo at 1.7 Å, Ge at 2.0 Å"], "other_endings": ["in the same DFT with MoGe₂ ending in Ge, Ge at 0.7 Å, Ge at 1.5 Å, Mo at 1.8 Å, which ranks 1.02 J/m² behind: contact potential +0.36 eV and work of separation 1.86 J/m², with a bare work function of 5.33 eV for MoGe₂ and Ge–Pd nearest across (its joined cell's furthest atom, of Ge, moved 0.44 Å)"], "bonding": "shortest distance across 1.98 Å (Mo–O, the film's atom first); contacts within 1.17 times their covalent radii and 0.7 Å of both atoms' shortest: Mo–O 6.9 per nm² at 1.98–2.34 Å, Mo–Co 4.6 per nm² at 2.39–2.67 Å, Ge–Pd 5.8 per nm² at 2.47–2.61 Å, Ge–Co 3.5 per nm² at 2.50–2.72 Å", "structure": {"cell_A": [[0.0, 6.133, 0.0], [-14.085, 0.0, 0.0], [0.0, 0.0, 38.4]], "symbols": "O Co Pd O O Co Pd O O Co Pd O O Co Pd O O Co Pd O O Co Pd O O Co Pd O O Co Pd O O Co Pd O O Co Pd O O Co Pd O O Co Pd O O Co Pd O O Co Pd O O Co Pd O O Co Pd O O Co Pd O O Co Pd O O Co Pd O O Co Pd O O Co Pd O O Co Pd O O Co Pd O O Co Pd O O Co Pd O Ge Ge Ge Mo Mo Ge Ge Ge Ge Mo Mo Ge Ge Ge Ge Mo Mo Ge Ge Ge Ge Mo Mo Ge Ge Ge Ge Mo Mo Ge Ge Ge Ge Mo Mo Ge Ge Ge Ge Mo Mo Ge Ge Ge Ge Mo Mo Ge Ge Ge Ge Mo Mo Ge Ge Ge Ge Mo Mo Ge Ge Ge Ge Mo Mo Ge Ge Ge Ge Mo Mo Ge", "substrate_atoms": 100, "positions_from_the_learned_potential_A": [[-9.86, 2.37, 7.15], [-11.27, 3.41, 7.69], [-9.86, 0.48, 7.72], [-9.86, 4.63, 8.14], [-11.27, 3.05, 9.5], [-9.86, 4.19, 10.0], [-11.27, 1.12, 10.03], [-11.27, 5.32, 10.54], [-9.86, 3.7, 11.83], [-11.27, 4.84, 12.36], [-9.86, 1.77, 12.36], [-9.86, 5.98, 12.9], [-11.26, 4.37, 14.19], [-9.86, 5.52, 14.73], [-11.27, 2.44, 14.74], [-11.29, 0.53, 15.26], [-9.89, 5.05, 16.56], [-11.32, 6.13, 17.14], [-9.91, 3.1, 17.22], [-9.91, 1.12, 17.74], [-7.04, 2.37, 7.15], [-8.45, 3.41, 7.69], [-7.04, 0.48, 7.72], [-7.04, 4.63, 8.14], [-8.45, 3.05, 9.5], [-7.04, 4.19, 10.0], [-8.45, 1.12, 10.03], [-8.45, 5.32, 10.54], [-7.04, 3.7, 11.83], [-8.45, 4.84, 12.36], [-7.04, 1.77, 12.36], [-7.04, 5.98, 12.9], [-8.45, 4.38, 14.21], [-7.04, 5.52, 14.73], [-8.45, 2.46, 14.76], [-8.45, 0.53, 15.28], [-7.01, 5.05, 16.56], [-8.45, 0.02, 17.16], [-6.99, 3.11, 17.22], [-6.99, 1.12, 17.74], [-4.23, 2.37, 7.15], [-5.63, 3.41, 7.69], [-4.22, 0.48, 7.72], [-4.22, 4.63, 8.14], [-5.63, 3.05, 9.5], [-4.23, 4.19, 10.0], [-5.63, 1.12, 10.03], [-5.63, 5.32, 10.54], [-4.22, 3.7, 11.83], [-5.63, 4.84, 12.36], [-4.23, 1.77, 12.36], [-4.23, 5.98, 12.88], [-5.64, 4.37, 14.19], [-4.23, 5.5, 14.7], [-5.63, 2.44, 14.74], [-5.62, 0.52, 15.26], [-4.19, 5.0, 16.52], [-5.58, 6.13, 17.14], [-4.16, 3.06, 17.16], [-4.1, 1.08, 17.75], [-1.41, 2.37, 7.15], [-2.82, 3.41, 7.69], [-1.41, 0.48, 7.72], [-1.41, 4.63, 8.14], [-2.82, 3.05, 9.5], [-1.41, 4.19, 10.0], [-2.82, 1.12, 10.03], [-2.82, 5.32, 10.54], [-1.41, 3.7, 11.83], [-2.82, 4.84, 12.36], [-1.41, 1.77, 12.36], [-1.41, 5.98, 12.87], [-2.83, 4.35, 14.17], [-1.41, 5.48, 14.67], [-2.82, 2.42, 14.7], [-2.8, 0.5, 15.17], [-1.41, 4.95, 16.48], [-2.78, 6.09, 17.03], [-1.41, 3.02, 17.13], [-1.41, 1.05, 17.91], [-12.68, 2.37, 7.15], [-14.08, 3.41, 7.69], [-12.67, 0.48, 7.72], [-12.67, 4.63, 8.14], [-14.08, 3.05, 9.5], [-12.68, 4.19, 10.0], [-14.08, 1.12, 10.03], [-14.08, 5.32, 10.54], [-12.68, 3.7, 11.83], [0.0, 4.84, 12.36], [-12.68, 1.77, 12.36], [-12.67, 5.98, 12.88], [-14.08, 4.35, 14.17], [-12.68, 5.5, 14.7], [-14.08, 2.42, 14.7], [-0.01, 0.5, 15.17], [-12.71, 5.0, 16.52], [-0.04, 6.09, 17.03], [-12.74, 3.06, 17.16], [-12.8, 1.08, 17.75], [-11.97, 3.9, 31.25], [-13.73, 5.63, 30.52], [-11.98, 1.44, 29.48], [-13.73, 3.33, 29.22], [-13.73, 0.23, 27.96], [-11.97, 4.41, 27.62], [-13.73, 2.6, 26.77], [-11.97, 0.91, 26.12], [-13.74, 5.22, 25.3], [-11.98, 3.28, 24.96], [-11.98, 0.22, 23.64], [-13.73, 2.17, 23.3], [-11.98, 3.97, 22.48], [-13.72, 5.7, 21.83], [-11.94, 1.33, 20.82], [-13.72, 3.33, 20.66], [-13.85, 0.31, 19.37], [-11.95, 4.48, 19.12], [-1.41, 3.9, 31.25], [-3.17, 5.63, 30.52], [-1.41, 1.44, 29.48], [-3.17, 3.33, 29.22], [-3.17, 0.23, 27.96], [-1.41, 4.41, 27.62], [-3.17, 2.6, 26.77], [-1.41, 0.91, 26.12], [-3.17, 5.22, 25.3], [-1.41, 3.28, 24.96], [-1.41, 0.23, 23.64], [-3.17, 2.17, 23.3], [-1.41, 4.0, 22.47], [-3.19, 5.69, 21.83], [-1.41, 1.41, 21.03], [-3.19, 3.33, 20.66], [-3.05, 0.31, 19.37], [-1.41, 4.41, 19.15], [-4.93, 3.9, 31.25], [-6.69, 5.63, 30.52], [-4.93, 1.44, 29.48], [-6.69, 3.33, 29.22], [-6.69, 0.23, 27.96], [-4.93, 4.41, 27.62], [-6.69, 2.6, 26.77], [-4.93, 0.91, 26.12], [-6.69, 5.22, 25.3], [-4.93, 3.28, 24.96], [-4.93, 0.22, 23.64], [-6.69, 2.16, 23.29], [-4.93, 3.97, 22.48], [-6.69, 5.66, 21.86], [-4.96, 1.33, 20.83], [-6.69, 3.28, 20.68], [-6.84, 0.1, 19.42], [-4.96, 4.47, 19.11], [-8.45, 3.9, 31.25], [-10.21, 5.63, 30.52], [-8.45, 1.44, 29.48], [-10.21, 3.33, 29.22], [-10.21, 0.23, 27.96], [-8.45, 4.41, 27.62], [-10.21, 2.6, 26.77], [-8.45, 0.91, 26.12], [-10.22, 5.22, 25.3], [-8.45, 3.28, 24.96], [-8.45, 0.21, 23.66], [-10.22, 2.16, 23.29], [-8.45, 3.97, 22.48], [-10.22, 5.66, 21.86], [-8.45, 1.34, 21.0], [-10.22, 3.28, 20.68], [-10.06, 0.1, 19.42], [-8.45, 4.2, 19.04]], "relaxed_positions_A": [[-9.86, 2.37, 7.15], [-11.27, 3.41, 7.69], [-9.86, 0.48, 7.72], [-9.86, 4.63, 8.14], [-11.27, 3.05, 9.5], [-9.86, 4.19, 10.0], [-11.27, 1.12, 10.03], [-11.27, 5.32, 10.54], [-9.86, 3.7, 11.83], [-11.27, 4.84, 12.36], [-9.86, 1.77, 12.36], [-9.86, 5.98, 12.89], [-11.27, 4.34, 14.19], [-9.87, 5.5, 14.73], [-11.28, 2.41, 14.73], [-11.29, 0.5, 15.28], [-9.9, 4.98, 16.54], [-11.32, 6.05, 17.17], [-9.91, 3.03, 17.12], [-9.9, 1.08, 17.68], [-7.04, 2.37, 7.15], [-8.45, 3.41, 7.69], [-7.04, 0.48, 7.72], [-7.04, 4.63, 8.14], [-8.45, 3.05, 9.5], [-7.04, 4.19, 10.0], [-8.45, 1.12, 10.03], [-8.45, 5.32, 10.54], [-7.04, 3.7, 11.83], [-8.45, 4.84, 12.36], [-7.04, 1.77, 12.36], [-7.04, 5.98, 12.89], [-8.45, 4.36, 14.19], [-7.03, 5.5, 14.73], [-8.45, 2.42, 14.72], [-8.45, 0.5, 15.26], [-7.01, 4.98, 16.54], [-8.45, -0.05, 17.12], [-6.99, 3.03, 17.12], [-7.01, 1.08, 17.68], [-4.23, 2.37, 7.15], [-5.63, 3.41, 7.69], [-4.22, 0.48, 7.72], [-4.22, 4.63, 8.14], [-5.63, 3.05, 9.5], [-4.23, 4.19, 10.0], [-5.63, 1.12, 10.03], [-5.63, 5.32, 10.54], [-4.22, 3.7, 11.83], [-5.63, 4.84, 12.36], [-4.23, 1.77, 12.36], [-4.23, 5.98, 12.88], [-5.64, 4.34, 14.19], [-4.22, 5.48, 14.7], [-5.62, 2.41, 14.73], [-5.61, 0.5, 15.28], [-4.18, 4.95, 16.51], [-5.58, 6.05, 17.17], [-4.16, 3.02, 17.18], [-4.12, 1.04, 17.76], [-1.41, 2.37, 7.15], [-2.82, 3.41, 7.69], [-1.41, 0.48, 7.72], [-1.41, 4.63, 8.14], [-2.82, 3.05, 9.5], [-1.41, 4.19, 10.0], [-2.82, 1.12, 10.03], [-2.82, 5.32, 10.54], [-1.41, 3.7, 11.83], [-2.82, 4.84, 12.36], [-1.41, 1.77, 12.36], [-1.41, 5.98, 12.86], [-2.82, 4.33, 14.17], [-1.41, 5.47, 14.67], [-2.82, 2.41, 14.68], [-2.81, 0.49, 15.18], [-1.41, 4.93, 16.45], [-2.78, 6.06, 17.04], [-1.41, 3.0, 17.11], [-1.41, 1.07, 17.85], [-12.68, 2.37, 7.15], [-14.08, 3.41, 7.69], [-12.67, 0.48, 7.72], [-12.67, 4.63, 8.14], [-14.08, 3.05, 9.5], [-12.68, 4.19, 10.0], [-14.08, 1.12, 10.03], [-14.08, 5.32, 10.54], [-12.68, 3.7, 11.83], [0.0, 4.84, 12.36], [-12.68, 1.77, 12.36], [-12.67, 5.98, 12.88], [-14.08, 4.33, 14.17], [-12.68, 5.48, 14.7], [-14.08, 2.41, 14.68], [-0.01, 0.49, 15.18], [-12.72, 4.95, 16.51], [-0.04, 6.06, 17.04], [-12.74, 3.02, 17.18], [-12.79, 1.04, 17.76], [-11.97, 3.96, 31.25], [-13.73, 5.69, 30.52], [-11.97, 1.51, 29.48], [-13.73, 3.39, 29.22], [-13.73, 0.29, 27.96], [-11.97, 4.47, 27.62], [-13.73, 2.66, 26.77], [-11.97, 0.97, 26.12], [-13.73, 5.28, 25.3], [-11.97, 3.34, 24.96], [-11.98, 0.28, 23.63], [-13.73, 2.22, 23.29], [-11.99, 4.01, 22.47], [-13.72, 5.74, 21.82], [-11.93, 1.36, 20.84], [-13.69, 3.39, 20.6], [-13.89, 0.35, 19.38], [-11.88, 4.57, 19.1], [-1.41, 3.96, 31.25], [-3.17, 5.69, 30.52], [-1.41, 1.51, 29.48], [-3.17, 3.39, 29.22], [-3.17, 0.29, 27.96], [-1.41, 4.47, 27.62], [-3.17, 2.66, 26.77], [-1.41, 0.97, 26.12], [-3.17, 5.28, 25.3], [-1.41, 3.34, 24.96], [-1.41, 0.29, 23.64], [-3.17, 2.22, 23.29], [-1.41, 4.04, 22.45], [-3.19, 5.74, 21.82], [-1.41, 1.47, 21.07], [-3.21, 3.39, 20.6], [-3.01, 0.35, 19.38], [-1.41, 4.48, 19.09], [-4.93, 3.96, 31.25], [-6.69, 5.69, 30.52], [-4.93, 1.51, 29.48], [-6.69, 3.39, 29.22], [-6.69, 0.29, 27.96], [-4.93, 4.47, 27.62], [-6.69, 2.66, 26.77], [-4.93, 0.97, 26.12], [-6.69, 5.28, 25.3], [-4.93, 3.34, 24.96], [-4.93, 0.28, 23.63], [-6.68, 2.21, 23.3], [-4.92, 4.01, 22.47], [-6.67, 5.7, 21.86], [-4.98, 1.36, 20.84], [-6.71, 3.33, 20.68], [-7.13, 0.15, 19.42], [-5.02, 4.57, 19.1], [-8.45, 3.96, 31.25], [-10.21, 5.69, 30.52], [-8.45, 1.51, 29.48], [-10.21, 3.39, 29.22], [-10.21, 0.29, 27.96], [-8.45, 4.47, 27.62], [-10.21, 2.66, 26.77], [-8.45, 0.97, 26.12], [-10.21, 5.28, 25.3], [-8.45, 3.34, 24.96], [-8.45, 0.28, 23.67], [-10.22, 2.21, 23.3], [-8.45, 4.04, 22.5], [-10.23, 5.7, 21.86], [-8.45, 1.42, 21.19], [-10.2, 3.33, 20.68], [-9.78, 0.15, 19.42], [-8.45, 4.06, 18.94]], "largest_force_eV_per_A": 0.038}, "run_times": ["structure search with the learned potential PET-MAD and D3 (172 atoms): 396 s on 16 vCPUs (AMD EPYC).", "r²SCAN+rVV10 relaxation of a slab in our DFT code, 5 runs (72 to 172 atoms): 212 to 1,718 s each on 16 vCPUs (AMD EPYC).", "r²SCAN+rVV10 single point of a slab in our DFT code, 5 runs (72 to 172 atoms): 56 to 449 s each on 16 vCPUs (AMD EPYC, Intel Xeon)."]}